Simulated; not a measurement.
{"formula": "C11H12O2", "space_group": "P-1", "property": "refractive index and optical absorption", "method": {"name": "r²SCAN+rVV10 by independent particles, moved to HSE06's gap, without excitons, local fields, phonons or spin–orbit coupling", "program": "dft", "known_error": "In our tests on three crystals of molecules or rare-gas atoms the refractive index was 6 to 9% too high, partly because their relaxed cells are denser than the measured ones."}, "notes": ["Local fields, which are strong in a molecule or a molecular ion, would lower the index most along its bonds, and can halve the birefringence, though they hardly changed a carbonate's.", "The onsets rest on HSE06's gap, which is too narrow in such crystals, and leave out excitons, which lower a real edge and so take back much of that error, or reverse it. In our two tests, that gap lay 0.3 and 0.4 eV above the measured edge of absorption.", "Coordinates of k are in the reciprocal axes of the conventional cell.", "The remaining notes are on the crystal's structure and ground state.", "In a crystal of molecules, the gap in r²SCAN+rVV10 was typically 35 to 45% narrower than by G₀W₀ in our tests."], "structure": {"cell": {"a": 7.316, "b": 7.559, "c": 8.355, "alpha": 68.7, "beta": 81.99, "gamma": 76.14}, "sites": [["C", "2i", 0.0033, 0.2386, 0.2614], ["C", "2i", 0.0563, 0.9417, 0.1975], ["C", "2i", 0.0735, 0.4122, 0.2583], ["C", "2i", 0.1166, 0.108, 0.1864], ["C", "2i", 0.1136, 0.0995, 0.7183], ["C", "2i", 0.171, 0.8031, 0.6547], ["C", "2i", 0.2271, 0.9713, 0.6443], ["C", "2i", 0.2868, 0.3863, 0.2286], ["C", "2i", 0.3069, 0.1355, 0.0973], ["C", "2i", 0.3037, 0.67, 0.5792], ["C", "2i", 0.3522, 0.3313, 0.069], ["H", "2i", 0.0058, 0.542, 0.1568], ["H", "2i", 0.0282, 0.4399, 0.3787], ["H", "2i", 0.1465, 0.8431, 0.1379], ["H", "2i", 0.1576, 0.2297, 0.71], ["H", "2i", 0.282, 0.443, 0.9575], ["H", "2i", 0.3169, 0.1096, 0.9754], ["H", "2i", 0.3298, 0.5192, 0.2185], ["H", "2i", 0.3527, 0.2712, 0.3404], ["H", "2i", 0.3612, 0.9994, 0.5796], ["H", "2i", 0.4131, 0.0203, 0.1767], ["H", "2i", 0.5039, 0.3232, 0.0407], ["H", "2i", 0.4778, 0.3497, 0.5746], ["O", "2i", 0.3095, 0.4935, 0.6293], ["O", "2i", 0.4219, 0.7529, 0.4563]], "relaxed_in": "r²SCAN+rVV10", "starting_structure": "a measured one from the Crystallography Open Database"}, "values": {"refractive_index_at_long_wavelengths": 1.76, "electronic_permittivity": 3.09, "refractive_index_at_589_nm": 1.8, "refractive_index_at_589_nm_by_polarisation": {"at 37° from c": 1.57, "at 37° from a": 1.87, "at 37° from b": 1.94}, "birefringence_at_long_wavelengths": 0.326, "birefringence_at_589_nm": 0.375, "abbe_number": 22, "onset_of_direct_absorption_at_1_per_μm_eV": 4.2, "onset_above_band_gap_eV": 0.09, "onset_of_direct_absorption_at_10_per_μm_eV": 4.51, "direct_absorption_at_589_nm_per_μm": 0, "efficiency_of_an_ideal_solar_cell_0.5_μm_thick_by_direct_absorption_percent": 0.0}, "ground_state": {"method": "r²SCAN+rVV10", "program": "dft", "energy_above_hull_meV_per_atom": 117, "magnetic_order": "none"}, "notes_on_the_results": {"notes": ["Every transition is moved up by 0.76 eV, which makes the least direct gap 4.20 eV, as in HSE06. The band gap in HSE06 is 4.11 eV, and without phonons nothing is absorbed between the two.", "The transition across r²SCAN+rVV10's least direct gap, at a point near k = (0.03, 0.36, 0.26), is weak: its Kane energy 2|p|²/m is 0.24 eV, as a mean over polarisations. The first transition at that point whose mean Kane energy is 1 eV or more lies 0.43 eV higher.", "Some polarisation reaches 1 per μm at 4.20 eV, and at 4.61 eV all of them do, a spread of 0.42 eV. The first polarisation lies at 22° from b and the last at 43° from c, 90° apart.", "Up to 11 eV, the mean ε₂, smoothed by 0.1 eV, has peaks of 3.9 at 4.7 eV and 3.8 at 6.2 eV.", "The remaining notes are on the crystal's structure and ground state.", "Its volume ends 5% smaller than in the measured structure from which it began. The calculation leaves out thermal and zero-point expansion."]}, "run_times": {"this_property": ["HSE06 single point with band energies (50 atoms, 12 k-points, bands at 6 k-points): 23 s on 16 vCPUs (AMD EPYC).", "r²SCAN+rVV10 single point with independent-particle optics (50 atoms, 45 k-points, 178 bands, k·p interpolation between the k-points): 33 s on 16 vCPUs (AMD EPYC).", "r²SCAN+rVV10 single point with independent-particle optics (50 atoms, 45 k-points, 1 k-point for the optics, 67 empty bands): 23 s on 16 vCPUs (AMD EPYC).", "Together these used 21 vCPU-minutes."]}}